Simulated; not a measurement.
{"formula": "La3Zn4Ge4", "space_group": "Immm", "property": "Bader charges", "method": {"name": "r²SCAN, with Bader's analysis of the density", "program": "our DFT code", "known_error": "In our tests on over 100 crystals, our DFT code's and VASP's mean charges of an element differed by 0.01 e in the median, and by about 0.3 e at most, in perchlorates, where our DFT code's match a calculation with all the electrons."}, "notes": ["Sites are numbered by element in the order of the structure's list, and are given only where an element's atoms differ by 0.05 e or more.", "A Bader charge is not an oxidation state: in a salt it's usually smaller, and in an alloy it also counts how the atoms share the space.", "Our own script averages the atoms' charges, and gives any maximum of the density on a bond between two like atoms of a non-metal or metalloid to those atoms.", "Electrons between the atoms, as in an electride, count as an atom's unless the density has a maximum there."], "structure": {"cell": {"a": 4.293, "b": 4.342, "c": 25.183}, "sites": [["La", "2a", 0, 0, 0], ["La", "4j", 0.5, 0, 0.146], ["Zn", "4i", 0, 0, 0.25], ["Zn", "4j", 0.5, 0, 0.4048], ["Ge", "4i", 0, 0, 0.4505], ["Ge", "4j", 0.5, 0, 0.3074]], "relaxed_in": "r²SCAN", "starting_structure": "a calculated one from the Open Quantum Materials Database"}, "values": {"mean_charges_e": {"La": 1.45, "Zn": -0.13, "Ge": -0.96}, "charges_of_unlike_sites_e": {"Zn1": 0.11, "Zn2": -0.37}, "mean_basin_volumes_Å3": {"La": 23.3, "Zn": 17.4, "Ge": 23.8}}, "ground_state": {"method": "r²SCAN", "program": "our DFT code", "energy_above_hull_meV_per_atom": 0, "magnetic_order": "none"}, "run_times": {"this_property": ["Our DFT code, r²SCAN single point with Bader charges (11 atoms, 400 k-points): 48 s on 4 vCPUs (AMD EPYC)."]}}